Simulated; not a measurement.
{"material": "amorphous Zr₀.₇Si₀.₃O₁.₂₂N₀.₅₂ on Ge", "family": "amorphous insulators on silicon, germanium and other cubic channels", "design": {"channel": "Ge", "host": "Zr", "guest": "Si", "share": 0.3, "nitrogen": 0.3}, "what": "one periodic stack of amorphous Zr₀.₇Si₀.₃O₁.₂₂N₀.₅₂ and Ge(001), with two interfaces", "formula": "Zr35Ge88N30O71Si15", "method": "A stack is periodic, with two abrupt interfaces on Ge(001), and has no native oxide, interlayer, hydrogen or fixed charge. The insulator has just enough extra anions to take the electrons of the faces' cut bonds. The insulator was melted and quenched between the faces by the learned potential PET-MAD, with every mass set to 25 u, under restraints that keep the channel whole, its back bonds free of anions, the anions apart and the film unpolarised. Then r²SCAN relaxed it for up to about eight steps at one k-point, with the channel's inner planes held, and lined up the two sides by the potentials at their atoms. The insulator's edges are medians over 6 cells of the glass alone, which PET-MAD quenched and r²SCAN relaxed. They are from PBE0 with 1/ε∞ of exact exchange, in one snapshot of PET-MAD's zero-point and 300 K vibrations. The channel's edges are HSE06's at r²SCAN's lattice, with the valence edge raised as spin–orbit coupling raises r²SCAN's. The code is our DFT code, but for the channel's lattice and spin–orbit shift and the glass's ε∞, which are VASP's.", "check_against_measurements": {"summary": "This method failed its check, against internal photoemission from one group on 12 channels and photoemission from seven groups on silicon. Between channels, a change in the insulator's conduction edge over the channel's valence edge was 0.68 eV off (root mean square), where 0.5 was allowed and predicting no change gives 0.70. A change of insulator was 0.69 eV off for electrons, against 0.64, and 0.87 for holes, against 0.92. Without silica, both were about twice as far off as predicting no change. Against internal photoemission, the conduction edges of insulators other than silica lay 0.5 eV too low on silicon, on average, and 0.5 eV too high on germanium. Barriers for holes were 0.7 eV too high on average, and Al₂O₃'s and HfO₂'s on silicon 0.9 to 2.3 eV too high. Nine of the alloy channels weren't compared, SiGe among them. The channel's gap, which the barrier for electrons subtracts, is unchecked, as are the density, the permittivity and the bonds.", "properties": {}}, "caveats": ["The potential feels no long-range field, and it sets where the ions near the interface end up, and so the interface's dipole. Melting eight pairs again in r²SCAN moved their mean barriers by up to 0.7 eV, and the standard errors leave that out.", "A stack has a gap if r²SCAN gives it over 0.3 eV at its one k-point. The others are averaged in, and the mean is unsound if they are the majority.", "By our own rule, a cell is partly crystallised if its cations' strongest Bragg peak is over half a perfect crystal's. Glassy ones have 0.15 to 0.4 of it, and some lie between.", "The hybrid's gaps of these glasses can miss those of real films by about 2 eV either way. Silica's is 9.9 eV against a measured 8.9 (Afanas'ev and Stesmans, 2000)."], "this_stack": {"electron_barrier_ev": 1.626, "hole_barrier_ev": 2.069, "r2scan_gap_at_one_k_point_ev": 0.528}, "mean_of_all_stacks": {"electron_barrier_ev": 2.101, "hole_barrier_ev": 1.594, "percent_with_a_gap": 50.0}, "partly_crystallised": false, "strongest_bragg_peak_of_the_cations": 0.209, "mean_atom_of_the_channel_faces": {"bonds_to_insulator_anions": 2.062, "bonds_to_insulator_cations": 0.25, "bonds_along_the_face": 0.0, "share_with_under_four_bonds": 0.062}, "largest_force_left_ev_angstrom": 0.187, "quench_ps": 13.8, "structure_from_learned_potential": {"lattice_angstrom": [[11.361, 0.0, 0.0], [0.0, 11.361, 0.0], [0.0, 0.0, 31.686]], "sites_fractional": [["Ge", 0.0152, 0.0123, 0.4447], ["Ge", 0.2365, 0.228, 0.4465], ["Ge", 0.02, 0.518, 0.4662], ["Ge", 0.2358, 0.7311, 0.4431], ["Ge", 0.5066, 0.0268, 0.461], ["Ge", 0.7219, 0.2309, 0.4429], ["Ge", 0.5192, 0.5125, 0.4405], ["Ge", 0.726, 0.7224, 0.4486], ["Ge", 0.1154, 0.3798, 0.4098], ["Ge", 0.3873, 0.1231, 0.4041], ["Ge", 0.1199, 0.8674, 0.4001], ["Ge", 0.3719, 0.6194, 0.3996], ["Ge", 0.634, 0.3792, 0.3963], ["Ge", 0.8709, 0.122, 0.403], ["Ge", 0.6162, 0.8835, 0.4103], ["Ge", 0.8862, 0.6213, 0.4079], ["Ge", 0.9992, 0.2534, 0.3605], ["Ge", 0.2529, 0.0003, 0.3597], ["Ge", 0.994, 0.7448, 0.358], ["Ge", 0.2433, 0.4921, 0.3595], ["Ge", 0.501, 0.252, 0.3576], ["Ge", 0.7452, 0.9928, 0.3601], ["Ge", 0.501, 0.755, 0.3603], ["Ge", 0.7623, 0.5078, 0.358], ["Ge", 0.125, 0.125, 0.3137], ["Ge", 0.375, 0.375, 0.3137], ["Ge", 0.125, 0.625, 0.3137], ["Ge", 0.375, 0.875, 0.3137], ["Ge", 0.625, 0.125, 0.3137], ["Ge", 0.875, 0.375, 0.3137], ["Ge", 0.625, 0.625, 0.3137], ["Ge", 0.875, 0.875, 0.3137], ["Ge", 0.0, 0.0, 0.2689], ["Ge", 0.25, 0.25, 0.2689], ["Ge", 0.0, 0.5, 0.2689], ["Ge", 0.25, 0.75, 0.2689], ["Ge", 0.5, 0.0, 0.2689], ["Ge", 0.75, 0.25, 0.2689], ["Ge", 0.5, 0.5, 0.2689], ["Ge", 0.75, 0.75, 0.2689], ["Ge", 0.125, 0.375, 0.2241], ["Ge", 0.375, 0.125, 0.2241], ["Ge", 0.125, 0.875, 0.2241], ["Ge", 0.375, 0.625, 0.2241], ["Ge", 0.625, 0.375, 0.2241], ["Ge", 0.875, 0.125, 0.2241], ["Ge", 0.625, 0.875, 0.2241], ["Ge", 0.875, 0.625, 0.2241], ["Ge", 0.0, 0.25, 0.1793], ["Ge", 0.25, 0.0, 0.1793], ["Ge", 0.0, 0.75, 0.1793], ["Ge", 0.25, 0.5, 0.1793], ["Ge", 0.5, 0.25, 0.1793], ["Ge", 0.75, 0.0, 0.1793], ["Ge", 0.5, 0.75, 0.1793], ["Ge", 0.75, 0.5, 0.1793], ["Ge", 0.125, 0.125, 0.1345], ["Ge", 0.375, 0.375, 0.1345], ["Ge", 0.125, 0.625, 0.1345], ["Ge", 0.375, 0.875, 0.1345], ["Ge", 0.625, 0.125, 0.1345], ["Ge", 0.875, 0.375, 0.1345], ["Ge", 0.625, 0.625, 0.1345], ["Ge", 0.875, 0.875, 0.1345], ["Ge", 0.0028, 0.9993, 0.0866], ["Ge", 0.2457, 0.2587, 0.0915], ["Ge", 0.9968, 0.5041, 0.0876], ["Ge", 0.251, 0.7548, 0.0869], ["Ge", 0.5023, 0.9962, 0.0894], ["Ge", 0.7592, 0.2468, 0.0872], ["Ge", 0.4985, 0.5017, 0.085], ["Ge", 0.748, 0.7478, 0.0922], ["Ge", 0.1368, 0.3883, 0.0433], ["Ge", 0.3765, 0.1348, 0.0521], ["Ge", 0.134, 0.8818, 0.0389], ["Ge", 0.3646, 0.6341, 0.0368], ["Ge", 0.6468, 0.3841, 0.0428], ["Ge", 0.8829, 0.1205, 0.0378], ["Ge", 0.6184, 0.8573, 0.0447], ["Ge", 0.8909, 0.6565, 0.0457], ["Ge", 0.0331, 0.2503, 0.9971], ["Ge", 0.2475, 0.0466, 0.9993], ["Ge", 0.0248, 0.7663, 0.9845], ["Ge", 0.2106, 0.5416, 0.9887], ["Ge", 0.5167, 0.2409, 0.0091], ["Ge", 0.788, 0.9366, 0.0045], ["Ge", 0.5055, 0.7353, 0.9868], ["Ge", 0.7437, 0.552, 0.0011], ["N", 0.7229, 0.9529, 0.5746], ["O", 0.6366, 0.7004, 0.7682], ["O", 0.5957, 0.05, 0.8138], ["N", 0.5943, 0.1649, 0.4689], ["Si", 0.3035, 0.2494, 0.5499], ["Si", 0.8875, 0.8023, 0.8503], ["Si", 0.5842, 0.901, 0.5843], ["O", 0.2635, 0.3423, 0.783], ["O", 0.4607, 0.9494, 0.5618], ["O", 0.1595, 0.1606, 0.971], ["O", 0.5704, 0.129, 0.9758], ["Zr", 0.4079, 0.305, 0.8193], ["O", 0.7853, 0.7905, 0.8888], ["Zr", 0.3682, 0.9802, 0.8329], ["N", 0.7872, 0.8104, 0.6936], ["O", 0.7534, 0.3047, 0.4936], ["O", 0.6889, 0.955, 0.7499], ["O", 0.9683, 0.4337, 0.6465], ["Zr", 0.4083, 0.083, 0.6141], ["O", 0.5311, 0.8708, 0.8594], ["O", 0.828, 0.3135, 0.8502], ["O", 0.2835, 0.8405, 0.7096], ["Zr", 0.2059, 0.4499, 0.8828], ["O", 0.9188, 0.6707, 0.7471], ["Zr", 0.5637, 0.3065, 0.5144], ["O", 0.0225, 0.025, 0.5023], ["N", 0.0585, 0.5973, 0.9753], ["Zr", 0.8221, 0.4515, 0.6143], ["N", 0.6162, 0.6246, 0.9716], ["O", 0.5053, 0.4628, 0.8162], ["O", 0.3006, 0.3889, 0.5619], ["O", 0.7894, 0.7694, 0.4967], ["O", 0.9094, 0.8352, 0.6045], ["O", 0.6859, 0.0655, 0.8907], ["O", 0.3329, 0.7956, 0.4797], ["Si", 0.7948, 0.4251, 0.5205], ["O", 0.188, 0.7386, 0.5615], ["O", 0.6121, 0.6197, 0.4656], ["N", 0.4015, 0.6338, 0.7689], ["N", 0.0724, 0.8413, 0.7489], ["O", 0.0235, 0.2212, 0.807], ["O", 0.2049, 0.0134, 0.8817], ["Zr", 0.1319, 0.8456, 0.8817], ["Zr", 0.8912, 0.3256, 0.7847], ["Zr", 0.8777, 0.8724, 0.7473], ["N", 0.9843, 0.2249, 0.686], ["O", 0.2361, 0.9704, 0.5281], ["Zr", 0.6853, 0.4204, 0.8435], ["N", 0.015, 0.4846, 0.8931], ["Zr", 0.1765, 0.6995, 0.629], ["Zr", 0.1034, 0.163, 0.6338], ["O", 0.9699, 0.1344, 0.5954], ["N", 0.5072, 0.7634, 0.6974], ["Zr", 0.2981, 0.443, 0.6331], ["N", 0.6557, 0.4605, 0.5402], ["N", 0.3643, 0.3394, 0.8849], ["O", 0.8661, 0.5098, 0.4877], ["Zr", 0.6386, 0.9216, 0.6872], ["Zr", 0.2814, 0.1586, 0.9052], ["Si", 0.5258, 0.6622, 0.7368], ["O", 0.9638, 0.0302, 0.7318], ["Zr", 0.5371, 0.5822, 0.5675], ["Zr", 0.1792, 0.1755, 0.7883], ["O", 0.2274, 0.9799, 0.7892], ["N", 0.8296, 0.5475, 0.9496], ["O", 0.3851, 0.626, 0.5406], ["N", 0.4722, 0.8042, 0.9341], ["Zr", 0.7812, 0.7798, 0.559], ["N", 0.171, 0.542, 0.6034], ["O", 0.4362, 0.3303, 0.9731], ["Zr", 0.8386, 0.9737, 0.9159], ["Si", 0.8778, 0.134, 0.7078], ["O", 0.4452, 0.1895, 0.7717], ["N", 0.2978, 0.6159, 0.6757], ["O", 0.9211, 0.1258, 0.9169], ["O", 0.6897, 0.3613, 0.6357], ["N", 0.1624, 0.0816, 0.4459], ["Zr", 0.8609, 0.0104, 0.6152], ["O", 0.0709, 0.9913, 0.6549], ["O", 0.465, 0.2236, 0.6425], ["O", 0.1934, 0.3079, 0.6417], ["O", 0.9785, 0.478, 0.8106], ["N", 0.905, 0.8726, 0.9693], ["O", 0.1409, 0.6384, 0.4747], ["O", 0.5779, 0.2777, 0.7157], ["Zr", 0.7126, 0.6339, 0.9137], ["Zr", 0.9659, 0.2792, 0.8936], ["Zr", 0.6248, 0.1388, 0.7526], ["O", 0.3012, 0.0671, 0.6624], ["Zr", 0.4478, 0.4411, 0.9278], ["O", 0.9592, 0.9207, 0.8694], ["O", 0.8175, 0.6269, 0.5948], ["Zr", 0.557, 0.4024, 0.6736], ["O", 0.8037, 0.5611, 0.8589], ["Zr", 0.266, 0.7955, 0.7722], ["O", 0.1224, 0.8061, 0.9391], ["O", 0.592, 0.2573, 0.843], ["Zr", 0.8778, 0.7107, 0.6526], ["N", 0.3724, 0.3847, 0.6955], ["O", 0.2879, 0.5367, 0.8349], ["N", 0.0459, 0.701, 0.6759], ["N", 0.0002, 0.7049, 0.8514], ["N", 0.2295, 0.2072, 0.5058], ["Si", 0.4176, 0.579, 0.8193], ["O", 0.5872, 0.5398, 0.7177], ["O", 0.8751, 0.3852, 0.5593], ["O", 0.0881, 0.4574, 0.5114], ["N", 0.3044, 0.8116, 0.8568], ["O", 0.2558, 0.1547, 0.5853], ["Zr", 0.209, 0.553, 0.542], ["O", 0.4782, 0.4946, 0.6192], ["Zr", 0.1442, 0.9775, 0.7101], ["O", 0.1182, 0.426, 0.712], ["O", 0.7863, 0.5626, 0.6738], ["O", 0.4647, 0.4117, 0.48], ["N", 0.5994, 0.7519, 0.5749], ["Si", 0.9537, 0.561, 0.8509], ["O", 0.1418, 0.2741, 0.8867], ["Zr", 0.7758, 0.5629, 0.7356], ["O", 0.4469, 0.2162, 0.5504], ["N", 0.7889, 0.0561, 0.6722], ["O", 0.213, 0.1439, 0.7277], ["Si", 0.1646, 0.0672, 0.5018], ["O", 0.3462, 0.0401, 0.9542], ["O", 0.1651, 0.6401, 0.7542], ["Si", 0.4369, 0.7775, 0.882], ["O", 0.5239, 0.0576, 0.708], ["O", 0.6958, 0.9433, 0.9562], ["Zr", 0.5292, 0.9997, 0.9367], ["Si", 0.3696, 0.7524, 0.6768], ["N", 0.8091, 0.8403, 0.8075], ["O", 0.4783, 0.6504, 0.8601], ["O", 0.3346, 0.8026, 0.6294], ["Si", 0.9732, 0.4989, 0.9462], ["N", 0.458, 0.0893, 0.8837], ["N", 0.9763, 0.3478, 0.956], ["Zr", 0.2673, 0.4923, 0.732], ["Zr", 0.6285, 0.8626, 0.8018], ["Si", 0.5894, 0.1196, 0.8591], ["O", 0.5464, 0.9543, 0.6315], ["O", 0.7376, 0.4423, 0.7839], ["Zr", 0.3907, 0.1966, 0.7042], ["N", 0.2812, 0.5181, 0.9359], ["O", 0.8985, 0.422, 0.7273], ["O", 0.4343, 0.8772, 0.7846], ["N", 0.8012, 0.1944, 0.7502], ["Zr", 0.3294, 0.8256, 0.5405], ["Si", 0.0538, 0.7021, 0.7295], ["O", 0.2978, 0.1609, 0.8351], ["O", 0.6104, 0.4825, 0.8979], ["Si", 0.9969, 0.3738, 0.6914]]}, "structure_after_r2scan": {"lattice_angstrom": [[11.361, 0.0, 0.0], [0.0, 11.361, 0.0], [0.0, 0.0, 31.686]], "sites_fractional": [["Ge", 0.015, 0.016, 0.4448], ["Ge", 0.2397, 0.2244, 0.4484], ["Ge", 0.0241, 0.5189, 0.469], ["Ge", 0.2313, 0.7317, 0.4437], ["Ge", 0.5112, 0.0295, 0.4686], ["Ge", 0.7218, 0.235, 0.4443], ["Ge", 0.5186, 0.5115, 0.4426], ["Ge", 0.7209, 0.7266, 0.4518], ["Ge", 0.1196, 0.3796, 0.4092], ["Ge", 0.3937, 0.1141, 0.404], ["Ge", 0.1163, 0.8678, 0.4012], ["Ge", 0.3707, 0.6194, 0.4017], ["Ge", 0.631, 0.379, 0.3976], ["Ge", 0.8694, 0.1249, 0.4041], ["Ge", 0.6109, 0.8886, 0.4087], ["Ge", 0.8802, 0.624, 0.4077], ["Ge", 0.9998, 0.2532, 0.361], ["Ge", 0.2521, 0.9997, 0.3603], ["Ge", 0.9938, 0.744, 0.3579], ["Ge", 0.245, 0.4936, 0.3592], ["Ge", 0.4989, 0.2501, 0.358], ["Ge", 0.7456, 0.9938, 0.3601], ["Ge", 0.501, 0.7532, 0.3605], ["Ge", 0.7597, 0.5059, 0.3583], ["Ge", 0.125, 0.125, 0.3137], ["Ge", 0.375, 0.375, 0.3137], ["Ge", 0.125, 0.625, 0.3137], ["Ge", 0.375, 0.875, 0.3137], ["Ge", 0.625, 0.125, 0.3137], ["Ge", 0.875, 0.375, 0.3137], ["Ge", 0.625, 0.625, 0.3137], ["Ge", 0.875, 0.875, 0.3137], ["Ge", 0.0, 0.0, 0.2689], ["Ge", 0.25, 0.25, 0.2689], ["Ge", 0.0, 0.5, 0.2689], ["Ge", 0.25, 0.75, 0.2689], ["Ge", 0.5, 0.0, 0.2689], ["Ge", 0.75, 0.25, 0.2689], ["Ge", 0.5, 0.5, 0.2689], ["Ge", 0.75, 0.75, 0.2689], ["Ge", 0.125, 0.375, 0.2241], ["Ge", 0.375, 0.125, 0.2241], ["Ge", 0.125, 0.875, 0.2241], ["Ge", 0.375, 0.625, 0.2241], ["Ge", 0.625, 0.375, 0.2241], ["Ge", 0.875, 0.125, 0.2241], ["Ge", 0.625, 0.875, 0.2241], ["Ge", 0.875, 0.625, 0.2241], ["Ge", 0.0, 0.25, 0.1793], ["Ge", 0.25, 0.0, 0.1793], ["Ge", 0.0, 0.75, 0.1793], ["Ge", 0.25, 0.5, 0.1793], ["Ge", 0.5, 0.25, 0.1793], ["Ge", 0.75, 0.0, 0.1793], ["Ge", 0.5, 0.75, 0.1793], ["Ge", 0.75, 0.5, 0.1793], ["Ge", 0.125, 0.125, 0.1345], ["Ge", 0.375, 0.375, 0.1345], ["Ge", 0.125, 0.625, 0.1345], ["Ge", 0.375, 0.875, 0.1345], ["Ge", 0.625, 0.125, 0.1345], ["Ge", 0.875, 0.375, 0.1345], ["Ge", 0.625, 0.625, 0.1345], ["Ge", 0.875, 0.875, 0.1345], ["Ge", 0.0025, 0.9989, 0.0871], ["Ge", 0.2458, 0.2582, 0.0928], ["Ge", 0.9993, 0.5019, 0.0886], ["Ge", 0.2524, 0.7537, 0.0882], ["Ge", 0.5033, 0.995, 0.091], ["Ge", 0.7573, 0.2465, 0.0868], ["Ge", 0.4992, 0.4988, 0.0855], ["Ge", 0.7491, 0.7459, 0.0922], ["Ge", 0.1354, 0.3833, 0.0442], ["Ge", 0.3737, 0.1302, 0.0548], ["Ge", 0.1326, 0.8777, 0.0407], ["Ge", 0.3666, 0.6301, 0.039], ["Ge", 0.6393, 0.3779, 0.0408], ["Ge", 0.8816, 0.1186, 0.0377], ["Ge", 0.6181, 0.8586, 0.0459], ["Ge", 0.8927, 0.6504, 0.0465], ["Ge", 0.0344, 0.2449, 0.9983], ["Ge", 0.2478, 0.0398, 0.0029], ["Ge", 0.0237, 0.763, 0.9877], ["Ge", 0.2142, 0.5345, 0.992], ["Ge", 0.5086, 0.2277, 0.0093], ["Ge", 0.7873, 0.9349, 0.0063], ["Ge", 0.5119, 0.7277, 0.9911], ["Ge", 0.749, 0.5436, 0.0036], ["N", 0.72, 0.9456, 0.5844], ["O", 0.637, 0.7072, 0.7718], ["O", 0.5834, 0.0528, 0.817], ["N", 0.6028, 0.1653, 0.4739], ["Si", 0.3034, 0.2476, 0.5517], ["Si", 0.8905, 0.804, 0.8524], ["Si", 0.5788, 0.897, 0.5895], ["O", 0.2501, 0.3325, 0.7908], ["O", 0.4562, 0.9454, 0.5661], ["O", 0.1623, 0.1549, 0.9752], ["O", 0.5787, 0.1095, 0.984], ["Zr", 0.4055, 0.3145, 0.8193], ["O", 0.7885, 0.7897, 0.8909], ["Zr", 0.3734, 0.9773, 0.8405], ["N", 0.7874, 0.8236, 0.6921], ["O", 0.7579, 0.3144, 0.4935], ["O", 0.6832, 0.9563, 0.7534], ["O", 0.9625, 0.4303, 0.6495], ["Zr", 0.3923, 0.0715, 0.6184], ["O", 0.5316, 0.8732, 0.8655], ["O", 0.8295, 0.3152, 0.8543], ["O", 0.2826, 0.8483, 0.7157], ["Zr", 0.2125, 0.4487, 0.8858], ["O", 0.9122, 0.6784, 0.7471], ["Zr", 0.5689, 0.3066, 0.5176], ["O", 0.0205, 0.0268, 0.503], ["N", 0.0638, 0.5912, 0.9783], ["Zr", 0.8189, 0.449, 0.6153], ["N", 0.6261, 0.6227, 0.9762], ["O", 0.5128, 0.4659, 0.8178], ["O", 0.2974, 0.3865, 0.5653], ["O", 0.7794, 0.7749, 0.5002], ["O", 0.9126, 0.8272, 0.6072], ["O", 0.6955, 0.0658, 0.8907], ["O", 0.3286, 0.7995, 0.4798], ["Si", 0.7981, 0.4309, 0.5222], ["O", 0.1896, 0.7387, 0.5643], ["O", 0.6102, 0.6214, 0.4673], ["N", 0.4018, 0.6365, 0.7718], ["N", 0.0665, 0.8466, 0.7498], ["O", 0.0218, 0.2234, 0.8196], ["O", 0.2146, 0.0186, 0.8875], ["Zr", 0.1372, 0.8528, 0.8859], ["Zr", 0.8953, 0.3272, 0.7904], ["Zr", 0.8739, 0.8814, 0.749], ["N", 0.9924, 0.2263, 0.692], ["O", 0.2325, 0.971, 0.5305], ["Zr", 0.6856, 0.4198, 0.8479], ["N", 0.0213, 0.4826, 0.8947], ["Zr", 0.1752, 0.7029, 0.6316], ["Zr", 0.0999, 0.1619, 0.6354], ["O", 0.9579, 0.1345, 0.6013], ["N", 0.5047, 0.7682, 0.7015], ["Zr", 0.2951, 0.438, 0.6345], ["N", 0.6595, 0.4622, 0.5429], ["N", 0.3714, 0.3415, 0.8858], ["O", 0.8725, 0.5205, 0.4917], ["Zr", 0.63, 0.921, 0.6912], ["Zr", 0.2965, 0.1637, 0.9122], ["Si", 0.5267, 0.6669, 0.7407], ["O", 0.9655, 0.0393, 0.7387], ["Zr", 0.5351, 0.5814, 0.5692], ["Zr", 0.1769, 0.1665, 0.7991], ["O", 0.2181, 0.967, 0.802], ["N", 0.8361, 0.5434, 0.9521], ["O", 0.3833, 0.626, 0.5412], ["N", 0.4789, 0.7947, 0.9386], ["Zr", 0.7797, 0.7801, 0.5633], ["N", 0.1732, 0.5438, 0.6068], ["O", 0.4195, 0.2856, 0.9666], ["Zr", 0.8418, 0.9749, 0.9178], ["Si", 0.8791, 0.142, 0.7134], ["O", 0.4576, 0.213, 0.7709], ["N", 0.2961, 0.6249, 0.6801], ["O", 0.9274, 0.1256, 0.9206], ["O", 0.6808, 0.3664, 0.6349], ["N", 0.1646, 0.0807, 0.4477], ["Zr", 0.8643, 0.0035, 0.625], ["O", 0.0485, 0.9927, 0.6588], ["O", 0.4502, 0.212, 0.6446], ["O", 0.1877, 0.3078, 0.6443], ["O", 0.9769, 0.4836, 0.8122], ["N", 0.9056, 0.8711, 0.9727], ["O", 0.1365, 0.6432, 0.4774], ["O", 0.5877, 0.2768, 0.7123], ["Zr", 0.7183, 0.6329, 0.9178], ["Zr", 0.9749, 0.2724, 0.8933], ["Zr", 0.6264, 0.145, 0.7533], ["O", 0.2734, 0.0689, 0.6654], ["Zr", 0.4525, 0.4255, 0.9315], ["O", 0.962, 0.9226, 0.8718], ["O", 0.8116, 0.6254, 0.5986], ["Zr", 0.5577, 0.4107, 0.6763], ["O", 0.8065, 0.5605, 0.8627], ["Zr", 0.2622, 0.8021, 0.7779], ["O", 0.1209, 0.8059, 0.9424], ["O", 0.5922, 0.2593, 0.848], ["Zr", 0.8744, 0.707, 0.6563], ["N", 0.3736, 0.3868, 0.6983], ["O", 0.2979, 0.5337, 0.8382], ["N", 0.0452, 0.6985, 0.6781], ["N", 0.0021, 0.7062, 0.8541], ["N", 0.2294, 0.2066, 0.5075], ["Si", 0.4249, 0.581, 0.8217], ["O", 0.5875, 0.5439, 0.7221], ["O", 0.8782, 0.3869, 0.5608], ["O", 0.0955, 0.4535, 0.513], ["N", 0.3077, 0.8064, 0.8641], ["O", 0.25, 0.1546, 0.5871], ["Zr", 0.2104, 0.553, 0.5446], ["O", 0.4738, 0.4953, 0.621], ["Zr", 0.1363, 0.9851, 0.7128], ["O", 0.122, 0.4351, 0.712], ["O", 0.7817, 0.5595, 0.678], ["O", 0.4696, 0.4119, 0.4836], ["N", 0.5944, 0.7492, 0.5786], ["Si", 0.9567, 0.5625, 0.8537], ["O", 0.1548, 0.2716, 0.8911], ["Zr", 0.7776, 0.5575, 0.74], ["O", 0.4459, 0.2172, 0.5516], ["N", 0.7867, 0.0663, 0.6799], ["O", 0.2217, 0.1332, 0.7389], ["Si", 0.1623, 0.0672, 0.5031], ["O", 0.3506, 0.0285, 0.9595], ["O", 0.1603, 0.6459, 0.7583], ["Si", 0.4414, 0.7721, 0.8867], ["O", 0.5152, 0.0597, 0.7115], ["O", 0.6997, 0.9377, 0.9569], ["Zr", 0.5302, 0.9892, 0.941], ["Si", 0.3652, 0.7632, 0.6819], ["N", 0.8109, 0.8468, 0.81], ["O", 0.4893, 0.6541, 0.8607], ["O", 0.3274, 0.8153, 0.6353], ["Si", 0.9791, 0.4935, 0.9481], ["N", 0.4655, 0.0903, 0.891], ["N", 0.9842, 0.3429, 0.9567], ["Zr", 0.2689, 0.5085, 0.7314], ["Zr", 0.6291, 0.867, 0.8065], ["Si", 0.591, 0.1215, 0.8628], ["O", 0.5363, 0.9512, 0.6363], ["O", 0.7402, 0.4396, 0.788], ["Zr", 0.3863, 0.1989, 0.7074], ["N", 0.2905, 0.5083, 0.9403], ["O", 0.9031, 0.4226, 0.7313], ["O", 0.4306, 0.878, 0.7901], ["N", 0.8026, 0.1994, 0.7561], ["Zr", 0.3273, 0.8257, 0.5402], ["Si", 0.0512, 0.7064, 0.7317], ["O", 0.3167, 0.1574, 0.8375], ["O", 0.6117, 0.4819, 0.9027], ["Si", 0.0001, 0.3761, 0.6945]]}, "definitions": "The barrier for holes is the channel's valence edge less the insulator's, and that for electrons is the insulator's conduction edge less the channel's. By our own rule, the glass's valence edge passes over one filled level for every 20 anions, which in oxides usually puts it 0.2 to 0.7 eV under the highest, and with nitrogen can put it further. Its conduction edge passes over up to as many empty levels that are spread over fewer than ten atoms.", "run_times": ["r²SCAN and HSE06 on the channel's crystal in our DFT code (8 atoms): 44 s on 16 vCPUs (Intel Xeon).", "melt, quench and vibrations of the glass with PET-MAD, 6 runs (107 atoms): 1,400 to 2,606 s each on 4 vCPUs (AMD EPYC, Intel Xeon).", "r²SCAN relaxation of the glass in our DFT code, 6 runs (107 atoms): 253 to 746 s each on 16 vCPUs (AMD EPYC, Intel Xeon).", "levels of the glass in our DFT code, once with HSE06 and twice with dielectric-dependent PBE0, 6 runs (107 atoms): 296 to 709 s each on 16 vCPUs (Intel Xeon).", "melt and quench of the insulator on the channel with PET-MAD, 10 runs (239 atoms): 594 to 1,401 s each on 16 vCPUs (AMD EPYC, Intel Xeon).", "r²SCAN relaxation of the stack in our DFT code, 10 runs (239 atoms): 313 to 1,068 s each on 16 vCPUs (AMD EPYC, Intel Xeon)."]}